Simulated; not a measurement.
{"formula": "LaAsO4", "space_group": "I4_1/a", "property": "point defect", "of": {"defect": "interstitial O"}, "method": {"name": "HSE06 supercell at one k-point, with the atoms held where r²SCAN left them after a search in PBEsol, and corrected for its size", "program": "VASP 6.6.1, with our DFT code for the band gap and the permittivities, and pydefect 0.10.1 for the correction"}, "notes": ["Charges from +2 to −2 were calculated, in a supercell of 60 atoms whose images lie 10.1 Å apart. There, at one mean-value k-point, away from Γ, VASP relaxed 18 defect structures with PBEsol, and then, with r²SCAN, the best at each charge that the defect held. A relaxation stops, often at its first step in the second functional, once it is predicted to gain under 4 meV more in the first or 8 meV in the second, and that gain is counted. One that runs out of steps may have up to 50 meV left. The size correction (after Kumagai and Oba) uses a static permittivity of 12.6 to 15.5 by axis.", "Each charge's spin was chosen at a k-point that splits degenerate levels, and in PBEsol unless another came close there, so a higher one may be the true one. Only its likeliest places were calculated, so a lower one may have been missed. Only the nearest neighbours are listed, so longer bonds may be left out.", "The remaining notes are on the crystal's structure and ground state.", "A real form can lie above another if it is made at high pressure or temperature. DFT can also misrank two forms, as r²SCAN puts rutile above anatase, and hcp Co above bcc.", "The gap in r²SCAN is typically 20 to 30% too narrow, by our tests."], "caution": "Some of these results are doubtful; see the notes after them.", "structure": {"origin_choice": 2, "cell": {"a": 5.189, "c": 11.881}, "sites": [["La", "4a", 0, 0.25, 0.125], ["As", "4b", 0, 0.25, 0.625], ["O", "16f", 0.129, 0.0061, 0.7014]], "relaxed_in": "r²SCAN", "starting_structure": "a calculated one from the Materials Project"}, "values": {"host_band_gap_eV": 6.28, "stable_charges": null, "transition_levels": [{"charges": "+2/+1", "above_valence_band_eV": 1.15, "below_conduction_band_eV": 5.12}, {"charges": "+1/0", "above_valence_band_eV": 1.42, "below_conduction_band_eV": 4.86}, {"charges": "0/-2", "above_valence_band_eV": 3.29, "below_conduction_band_eV": 2.99}]}, "ground_state": {"method": "r²SCAN", "program": "our DFT code", "energy_above_hull_meV_per_atom": 8, "magnetic_order": "none"}, "notes_on_the_results": {"notes": ["VASP then ran HSE06 on five of the defect's structures and on the perfect cell, with the atoms held. Those are the states that were stable in r²SCAN or might become so, and the hybrid hasn't tested any other charge. The valence-band top is the perfect cell's highest level, moved by r²SCAN's step from its k-point to the true top, and the gap of 6.3 eV is HSE06's by our DFT code.", "The study in r²SCAN has these doubts. A separate search, for the crystal's doping limits, found this defect lower, with a formation energy at the valence-band top of 14.72 eV at a charge of −3. So which charges are stable isn't settled, nor is any level or energy that this undercuts. The hybrid ran only on its structures, so a level beside a charge of −3 isn't settled here either.", "As the Fermi level rises through the gap, the defect's charge seems to go from +2 to +1, then 0, then −2. (+2/+1) lies 1.15 eV above the valence-band top and 5.12 eV below the conduction-band bottom. (+1/0) lies 1.42 eV above the valence-band top and 4.86 eV below the conduction-band bottom. (0/−2) lies 3.29 eV above the valence-band top and 2.99 eV below the conduction-band bottom. It takes more than one electron at once (negative U), and there the charge −1 lies 0.52 eV higher.", "Counting from the valence-band top, the study from r²SCAN's energies, in the same gap, has (+2/+1) at 1.18 eV; (+1/0) at 1.34 eV; (0/−2) at 3.13 eV.", "At a charge of −2, it has 2 As at 1.86 to 2.06 Å and 2 La at 2.57 to 2.73 Å, and 2 O atoms have moved 0.7 Å away from it. At a charge of 0, it has 1 O at 1.50 Å. At a charge of +1, with one unpaired electron and 90% of the atoms' spin on two O, it has 1 O at 1.34 Å, and one As atom has moved 0.8 Å away from it. At a charge of +2, with two unpaired electrons and 89% of the atoms' spin on two O, it has 1 O at 1.25 Å, and one As atom has moved 1.1 Å away from it.", "At a charge of +2, HSE06 leaves a force of 2.1 eV/Å, net of any in the perfect cell, on an atom, so that state might gain up to some tenths of an eV by relaxing.", "Much of the conduction-band bottom lies on La, whose 4f levels r²SCAN misplaces, so the defect's levels are less sure than usual.", "HSE06 often makes so wide a gap too narrow, by a few tenths of an eV or, in the widest, by over 2 eV, so levels may lie further from one edge or both than is given, and one just inside the true gap may be missed.", "The remaining notes are on the crystal's structure and ground state.", "The crystal lies 8 meV per atom above another structure of this formula, one from the Materials Project in space group P2_1/c."], "on_the_method": {"known_error": "This sort of defect wasn't checked systematically, but donors' levels deeper than 0.1 eV were 0.3 eV from measured ones on average, and anion vacancies' 0.5 eV."}}, "run_times": {"this_property": ["Our DFT code, r²SCAN single point (12 atoms, 75 k-points): 8 s on 4 vCPUs (Intel Xeon).", "Our DFT code, HSE06 single point with band energies (12 atoms, 32 k-points, bands at 4 k-points): 36 s on 16 vCPUs (Intel Xeon).", "Our DFT code, r²SCAN single point with band energies (12 atoms, 128 k-points, bands at 4 k-points): 7 s on 4 vCPUs (Intel Xeon).", "Our DFT code, r²SCAN DFPT Γ-point phonons, permittivity and Born charges with their ground state (12 atoms, 75 k-points, further k-points of its own for the field's response): 13 s on 16 vCPUs (AMD EPYC).", "pydefect, finite-size charge corrections, 21 runs: 2 to 3 s each on 4 vCPUs (AMD EPYC), summing to 48 s.", "Its runs, timed or not, include those on the perfect crystal, and the semilocal search for the defect's structures."]}}